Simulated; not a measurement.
{"formula": "K2ZrSi3O9", "space_group": "P6_3/m", "property": "point defect", "of": {"defect": "V on Zr's site"}, "method": {"name": "r²SCAN supercell at one k-point, searched from several starting structures in PBEsol, relaxed in VASP, given its energies by single points in our DFT code, corrected for its size, and set against HSE06's band edges", "program": "VASP 6.6.1 for the supercells' structures, with our DFT code for their energies, our DFT code for the band edges and the permittivity, and pydefect 0.10.1 for the correction", "known_error": "Twenty-nine levels of Ti to Cu, nearly all in tetrahedral semiconductors, were 0.2 eV from measured ones on average, but both in gaps of over 3.5 eV were 0.8 too high; formation energies were 0.5 eV off for Schottky and Frenkel pairs, nearly all in halides, and a like calculation of neutral oxygen vacancies was 0.8 eV off. All those tests but the oxygen vacancies' had VASP's energies for the supercells, and not our DFT code's. The cells weren't relaxed again in our DFT code, which would usually change the energies only slightly. A capture's relaxation and emission peak are more sensitive to that."}, "notes": ["Charges from +1 to −3 were calculated, in a supercell of 90 atoms whose images lie 10.2 Å apart. There, at one mean-value k-point, away from Γ, VASP relaxed 23 defect structures with PBEsol, and then, with r²SCAN, the best at each charge that the defect held. A relaxation stops, often at its first step in the second functional, once it is predicted to gain under 4 meV more in the first or 8 meV in the second, and that gain is counted. One that runs out of steps may have up to 50 meV left. The size correction (after Kumagai and Oba) uses a static permittivity of 8.8 to 9.4 by axis.", "The remaining notes are on the crystal's structure and ground state.", "The gap in r²SCAN is typically 20 to 30% too narrow, by our tests."], "caution": "Some of these results are doubtful; see the notes after them.", "values": {"host_band_gap_eV": 6.68, "stable_charges": [1, 0, -1, -2], "transition_levels": [{"charges": "+1/0", "above_valence_band_eV": 2.48, "below_conduction_band_eV": 4.2}, {"charges": "0/-1", "above_valence_band_eV": 3.93, "below_conduction_band_eV": 2.75}, {"charges": "-1/-2", "above_valence_band_eV": 6.06, "below_conduction_band_eV": 0.62}], "formation_energy_with_fermi_level_at_valence_band_top_eV": {"+1": -2.2, "0": 0.28, "-1": 4.21, "-2": 10.27}, "formation_energy_with_fermi_level_in_mid_gap_eV": 0.28, "growth_for_these_energies": {"favours_the_defect": "most", "chemical_potentials_from_elements_at_0_K_eV": {"V": -2.16, "Zr": -6.08}, "in_equilibrium_with": ["solid K₂ZrSi₆O₁₅ (structure by analogy)", "solid K₂Si₄O₉ from the Materials Project", "solid K₃V₃O₈ from the Materials Project", "solid KV₃Si₂O₉ (structure by analogy)"]}, "unpaired_electrons": {"+1": 0, "0": 1, "-1": 2, "-2": 3}, "capture_of_a_carrier": {"charge_before": -1, "captures": "hole", "zero_phonon_line_eV": 3.93, "relaxation_energy_eV": 1.12, "mean_phonon_energy_meV": 92, "huang_rhys_factor": 12.2, "classical_barrier_to_nonradiative_capture_eV": 1.77, "emission_peak_if_radiative_eV": 2.82, "emission_width_at_300_K_eV": 0.78}}, "structure": {"cell": {"a": 6.927, "c": 10.242}, "sites": [["K", "4f", "1/3", "2/3", 0.0547], ["Zr", "2b", 0, 0, 0], ["Si", "6h", 0.3859, 0.1241, 0.25], ["O", "6h", 0.4841, 0.3949, 0.25], ["O", "12i", 0.0161, 0.7611, 0.6167]], "relaxed_in": "r²SCAN", "starting_structure": "a measured one from the Crystallography Open Database"}, "ground_state": {"method": "r²SCAN", "program": "our DFT code", "energy_above_hull_meV_per_atom": 0, "magnetic_order": "none"}, "notes_on_the_results": {"notes": ["Aligned by the mean electrostatic potential, HSE06's valence-band top lies 0.81 eV below r²SCAN's, and its conduction-band bottom 0.24 eV above r²SCAN's, whose gap is 5.63 eV with the supercell's settings. Unless it is said below, a deep level stays put while those edges move, so its depth changes by that edge's shift.", "The formation energies and levels are from single points in our DFT code with r²SCAN, at the same k-point, on the structures that VASP relaxed: the perfect cell's and the defect's at charges of +1, 0, −1 and −2. The elements' energies are our DFT code's too, as the chemical potentials are. The structures, the spins, the orbitals that decide which states count and the relaxation that follows a capture are VASP's. So are r²SCAN's own gap and band edges above, and the energy by which the perfect crystal traps a carrier, which therefore compares only roughly with the energies here. Any other structure's energy is VASP's, plus the two codes' difference at the nearest of those charges.", "At a charge of +1, it has 6 O at 1.89 Å, where Zr had 6 O at 2.09 Å. At a charge of 0, with one unpaired electron and 92% of the atoms' spin on one V, it has 6 O at 1.91 to 1.96 Å, where Zr had 6 O at 2.09 Å. At a charge of −1, with two unpaired electrons and 99% of the atoms' spin on one V, it has 6 O at 2.03 Å, where Zr had 6 O at 2.09 Å. At a charge of −2, with three unpaired electrons and 98% of the atoms' spin on one V, it has 6 O at 2.14 Å, where Zr had 6 O at 2.09 Å.", "At a charge of −1 the defect can capture a hole from the valence-band top, which frees 3.93 eV. The atoms then move, by 2.5 amu^½ Å in mass-weighted distance, and give 1.12 eV to phonons, so the emission peaks at 2.82 eV. Of that relaxation, 0.47 eV is the correction for the cell's size, mostly for the ions' polarisation beyond it. The motion and its forces are only those within the cell. By the forces that set off that motion, the phonons' mean energy is 92 meV, and so the Huang–Rhys factor is 12. That makes the band 0.76 eV wide at half its height in the cold, and 0.78 eV at 300 K. The two states' parabolas cross 1.8 eV up, which is the classical barrier to capture without light. Any error in HSE06's gap passes into these energies. Stiff modes rule the phonons' mean energy, so the Huang–Rhys factor is a lower bound. This isn't the light of a transition within V's own d or f shells, which wasn't calculated. The hole is taken from its band's edge, though by this method it first traps itself in this crystal, by 0.95 eV, which would lower the zero-phonon line by as much. In our tests in GaN, this method's emission peaks were 0.15 to 0.9 eV too low.", "At a charge of −2 at least one starting structure didn't settle, or rearranged the whole cell, and is left out. Where V has a partly filled d or f shell, its levels are less sure, since r²SCAN misplaces such a shell.", "O₂ is taken as no richer than at 1000 K and 1 bar, and all else is at 0 K. With the Fermi level less than 2.20 eV above the valence-band top, or less than 2.46 eV below the conduction-band bottom, its energy is below zero, so it would form until it had pushed the Fermi level back.", "By this method, the last electron at a charge of −2 is bound hardly more deeply, if at all, than one that traps itself in the perfect crystal, which gains 0.80 eV with its self-interaction avoided. So it may belong or pass to the host, and that charge may not be stable. Only the nearest neighbours are listed, so longer bonds may be left out. HSE06 often makes so wide a gap too narrow, by a few tenths of an eV or, in the widest, by over 2 eV, so levels may lie further from one edge or both than is given, and one just inside the true gap may be missed. The edges' error also passes into the formation energies of charged states, and of those with a shallow or localised carrier."]}, "run_times": {"this_property": ["Our DFT code, r²SCAN single point (30 atoms, 48 k-points): 14 s on 4 vCPUs (Intel Xeon 6975P-C).", "Our DFT code, HSE06 single point with band energies (30 atoms, 18 k-points, bands at 1 k-point): 97 s on 16 vCPUs (Intel Xeon).", "Our DFT code, r²SCAN single point with band energies (30 atoms, 75 k-points, bands at 4 k-points): 9 s on 16 vCPUs (Intel Xeon).", "Our DFT code, r²SCAN DFPT Γ-point phonons, permittivity and Born charges with their ground state (30 atoms, 48 k-points, further k-points of its own for the field's response): 2.6 min on 16 vCPUs (Intel Xeon).", "pydefect, finite-size charge corrections, 24 runs: 2 to 3 s each on 4 vCPUs, summing to 55 s.", "Our DFT code, r²SCAN single point, 5 runs (90 atoms, 1 k-point): from 22 s to 3.1 min (spin-polarised) on 4 vCPUs (Intel Xeon), summing to 8.3 min.", "Its runs, timed or not, include those on the perfect crystal, and any on an element, but not those behind its hull of competing phases."]}}